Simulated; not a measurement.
{"formula": "BaO", "space_group": "P6_3/mmc", "property": "orbital make-up of the electronic states", "method": {"name": "r²SCAN+rVV10, with Löwdin's projections of the states", "program": "our DFT code", "known_error": "In our tests on 61 crystals, our DFT code and VASP agreed within 0.05 eV on a centre and 1 point on a share nine times in ten, but another choice of orbitals often changes a share by 10 to 60% of itself, and typically moves a centre by 0.1 eV, or by 0.3 for an early metal's d and 0.7 for a metal's p."}, "notes": ["Our DFT code projects the states on free atoms' orbitals, made orthogonal by Löwdin's method, and our own script averages over energy, so counts and shares are approximate.", "A shell's centre is the mean energy of the middle 80% of its filled states, over all its element's atoms, and its marks are the means around their 10% and 90% points. Its count includes its share of the bonds, so a formally empty shell has one too.", "What a shell has below the lowest energy that is counted, as in the 2s bands of N, O and F, is left out, so its count can be short.", "Energies are from the valence-band top, and states are counted down to −12 eV, or −17 for Ba 5p. A shell may have gaps between its marks, so its centre is a mean and needn't be a level. Weight in a distant band can pull a mark far out, and the centre too.", "The shares of the highest filled and the lowest empty state are means over any states that are degenerate with them. Those within 0.3 eV can differ, since a flatter band nearby can outweigh that state.", "The empty d shell of Ba is projected on for the shares, and not for the counts.", "The d shell of Ba is wide enough to take in part of the neighbours' states, so its weight in the filled states can be too high.", "These states are calculated without spin–orbit coupling, which would split Ba 5p.", "The remaining notes are on the crystal's structure and ground state.", "A crystal with this formula and space group has been made, but this one began from another, predicted structure, and needn't have the same arrangement of atoms.", "The gap in r²SCAN+rVV10 is typically 20 to 30% too narrow, by our tests."], "caution": "Some of these results are doubtful; see the notes after them.", "structure": {"cell": {"a": 4.519, "c": 5.553}, "sites": [["Ba", "2c", "1/3", "2/3", 0.25], ["O", "2d", "1/3", "2/3", 0.75]], "relaxed_in": "r²SCAN+rVV10", "starting_structure": "a calculated one from the Alexandria database"}, "values": {"filled_shells": {"Ba 5p": {"electrons_per_atom": 6.0, "centre_eV": -10.96, "lower_mark_eV": -11.6, "upper_mark_eV": -10.3}, "O 2p": {"electrons_per_atom": 5.4, "centre_eV": -1.01, "lower_mark_eV": -1.8, "upper_mark_eV": -0.4}}, "shares_within_0.3_eV_of_the_valence_band_top_percent": {"O 2p": 87, "Ba 5d": 4, "the rest": 9}, "shares_within_0.3_eV_of_the_conduction_band_bottom_percent": {"Ba 5d": 8, "O 2p": 2, "the rest": 89}, "shares_of_the_highest_filled_state_percent": {"O 2p": 91, "the rest": 9}, "shares_of_the_lowest_empty_state_percent": {"Ba 5d": 5, "the rest": 95}}, "ground_state": {"method": "r²SCAN+rVV10", "program": "our DFT code", "energy_above_hull_meV_per_atom": 69, "magnetic_order": "none"}, "notes_on_the_results": {"notes": ["The highest energy at which Ba 5p holds most of the states is −10.33 eV, and the next band begins 8.60 eV above that.", "The rest of the states lies in shells that aren't named, such as most elements' outer s, or in no orbital, as between the atoms. At the conduction-band bottom it is so large that the named shells are a poor description. Most metals' empty p shells aren't projected on, so their neighbours' counts and shares take in part of that weight.", "The remaining notes are on the crystal's structure and ground state.", "The crystal lies 69 meV per atom above another structure of this formula, a measured one (COD 9008599) in space group Fm-3m."]}, "run_times": {"this_property": ["Our DFT code, r²SCAN+rVV10 single point with density of states, 2 runs (4 atoms, 245 k-points, 1,960-point k-mesh for the density of states): 10 to 13 s each on 4 vCPUs (AMD EPYC).", "Of these, the runs added for the analysis of the shells (methods run: r²SCAN+rVV10) used 52 vCPU-seconds.", "Of these, the runs added for the analysis of the band edges (methods run: r²SCAN+rVV10) used 40 vCPU-seconds.", "A calculation may also rest on runs that weren't added for it."]}}